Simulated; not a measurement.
{"conductor": "Nb (bcc)", "boundary": "Σ41 (338)[1-10] symmetric tilt boundary", "disorientation_deg": 55.9, "series": ["The resistance of grain boundaries in Nb (bcc): symmetric tilt about [1-10]", "The resistance of the Σ41 (338)[1-10] symmetric tilt boundary in cubic conductors"], "method": "Landauer transmission at zero bias between two semi-infinite perfect crystals, from plane-wave PAW DFT in our DFT code, in r²SCAN, PBEsol and LAK (the meta-GGA of Lebeda, Aschebrock and Kümmel), all on one structure. The junction's potential comes from a slab of 151 atoms, with about 15 Å or more of each crystal, k-points that span 38 Å or more, a Gaussian smearing of 0.1 eV and no search for lower electronic states. Each crystal's potential comes from a bulk run of its own. The plane waves fade out smoothly around 330 eV in r²SCAN, 300 eV in PBEsol and 570 eV in LAK. The conductance per area, G, is averaged over the electrons' energies at 300 K, with the atoms at rest, and is summed over 201 inequivalent k-points in r²SCAN, which the program refined. With G₁ and G₂ the perfect crystals' ballistic conductances, the specific resistance is 1/G − (1/G₁ + 1/G₂)/2, a formula that takes the arriving electrons' directions to be randomised. 1 fΩ m² is 10⁻¹⁵ Ω m². In r²SCAN, PBEsol and LAK we left out the program's second self-consistent run, at 300 K and on refined k-points.", "structure_found_by": "The clean boundary is flat, ordered and at 0 K. 2,995 trials on interatomic potentials, ranked by the learned potential PET-MAD, proposed its forms. r²SCAN relaxed the best in a periodic bicrystal, whose boundaries are about 14 Å apart, and this is the lowest that ended soundly, or the simplest that ties with it. It was then set between two perfect crystals at r²SCAN's lattice, which were held at the offset of that bicrystal's grains, and r²SCAN relaxed the 25 Å between them again, in a slab with about 7 Å or more of each.", "tests": "On 15 ordered grain boundaries in 11 conductors, 25 Å of each crystal in the slab changed the resistance by at most 0.5%. Relaxing a region about 10 Å thicker around each of those boundaries changed its resistance by at most 2%. As a second code, SIESTA with TBtrans repeated 200 of our smaller ordered boundaries in PBEsol, on the same structures and by the same formula. Of those, 95 had a guest, and 183 were drawn at random. It gave no result on 2 more. Our DFT code's whole resistance differed from SIESTA's by a median 1.3%, and by at most 20%.", "lab_check": "This method missed its lab check. As a share of what measured polycrystals show for each boundary crossed, which is itself uncertain by up to twofold, the median resistance of clean coincidence boundaries was about 90% in Al, 20% in Cu and 20% in Ni. Against less certain measurements it was about 50% in Au and 80% in Mo. Aluminium's coherent twin resisted 9 times as much as in its one measurement, in each of two programs. Earlier studies by this method missed too, as real boundaries in bulk metals resisted more than the calculated ones.", "doubts": ["Some of these results are doubtful; see the notes after them."], "results": {"r²SCAN": {"specific_resistance_fOhm_m2": 0.634, "conductance_per_fOhm_m2": 0.8617, "perfect_crystal's_ballistic_conductance_per_fOhm_m2": 1.9, "percent_of_channels_reflected": 54.6, "program's_estimate_of_the_k_sum's_error_in_the_conductance_percent": 0.8}, "PBEsol": {"specific_resistance_fOhm_m2": 0.607, "conductance_per_fOhm_m2": 0.8857, "perfect_crystal's_ballistic_conductance_per_fOhm_m2": 1.91, "percent_of_channels_reflected": 53.7, "program's_estimate_of_the_k_sum's_error_in_the_conductance_percent": 0.8}, "LAK": {"specific_resistance_fOhm_m2": 0.661, "conductance_per_fOhm_m2": 0.8361, "perfect_crystal's_ballistic_conductance_per_fOhm_m2": 1.87, "percent_of_channels_reflected": 55.3, "program's_estimate_of_the_k_sum's_error_in_the_conductance_percent": 0.7}}, "range_across_methods_as_percent_of_their_mean": 8.6, "resistivity_that_one_such_boundary_across_a_line_every_10_nm_would_add_uOhm_cm": {"r²SCAN": 6.34, "PBEsol": 6.07, "LAK": 6.61}, "copper_calculated_likewise": {"boundary": "Σ5 (210)[001] symmetric tilt boundary", "specific_resistance_fOhm_m2": {"r²SCAN": 0.142, "PBEsol": 0.14, "LAK": 0.146}, "this_boundary's_over_that": {"r²SCAN": 4.5, "PBEsol": 4.3, "LAK": 4.5}}, "the_boundary": {"about": "In r²SCAN, for the clean boundary in the periodic bicrystal. A bond joins atoms within 3.99 Å. An atom is disturbed if its neighbours lie, as a root mean square, over a tenth of the shortest bond from their places in either grain. The grains are distorted even in their middles, so the bicrystal's two boundaries interact. ", "lattice_constants_A": [3.303, 3.303, 3.303], "energy_J_m2": 0.932, "excess_volume_A3_per_A2": 0.19, "repeat's_area_A2": 49.4, "the_boundary's_plane_is": "no mirror or glide plane", "disturbed_atoms_per_nm2": 28.3, "net_bonds_missing_per_nm2": 4.0, "shortest_distances_A": {"bicrystal": {"Nb–Nb": 2.47}, "bulk": {"Nb–Nb": 2.86}}}, "its_electrons": {"method": "r²SCAN", "percent_reflected_at_0.15_eV_below_the_Fermi_level_at_it_and_0.15_eV_above": [57, 55, 52], "least_and_most_Bader_charge_e": {"between_the_crystals": {"Nb": [-0.32, 0.32]}, "in_the_lower_crystal": {"Nb": 0.0}}}, "structure": {"repeat_in_the_plane_A": [[4.6718, 0.0, 0.0], [-2.3359, 10.5761, 0.0]], "lower_crystal": {"fills_the_heights_below_A": 1.151, "vectors_A": [[-4.6718, 0.0, 0.0], [-2.3359, -10.5761, 0.0], [0.0, -2.8375, 0.3648]], "atoms_A": [["Nb", 1.168, 5.392, 6.805]]}, "atoms_between_A": [["Nb", 1.168, 5.65, 1.326], ["Nb", 1.168, 2.813, 1.685], ["Nb", -1.168, 10.552, 2.079], ["Nb", -1.168, 7.729, 2.441], ["Nb", 3.504, 4.906, 2.785], ["Nb", 3.504, 2.053, 3.137], ["Nb", 1.168, 9.789, 3.549], ["Nb", 1.168, 6.966, 3.908], ["Nb", 1.168, 4.131, 4.246], ["Nb", 1.168, 1.283, 4.599], ["Nb", -1.168, 9.015, 5.019], ["Nb", -1.168, 6.205, 5.368], ["Nb", 3.504, 3.369, 5.669], ["Nb", 3.504, 0.507, 6.069], ["Nb", 1.168, 8.233, 6.495], ["Nb", 1.168, 5.439, 6.818], ["Nb", 1.168, 2.613, 7.1], ["Nb", -1.168, 10.299, 7.533], ["Nb", -1.168, 7.462, 7.986], ["Nb", 3.504, 4.675, 8.248], ["Nb", 3.504, 1.804, 8.559], ["Nb", 1.168, 9.451, 9.031], ["Nb", 1.168, 6.676, 9.474], ["Nb", 1.168, 3.874, 9.684], ["Nb", 1.168, 0.982, 9.928], ["Nb", -1.168, 8.719, 10.658], ["Nb", -1.168, 5.909, 10.895], ["Nb", 3.504, 3.078, 11.069], ["Nb", 3.504, 0.147, 11.293], ["Nb", 1.168, 8.049, 12.143], ["Nb", 1.168, 5.239, 12.299], ["Nb", 1.168, 2.261, 12.423], ["Nb", -1.168, 9.717, 13.454], ["Nb", 3.504, 0.957, 13.625], ["Nb", -1.168, 6.887, 13.649], ["Nb", 3.504, 3.965, 13.685], ["Nb", 1.168, 4.818, 15.038], ["Nb", 1.168, 1.82, 15.057], ["Nb", 1.168, 7.681, 15.092], ["Nb", 1.168, 10.417, 15.921], ["Nb", 3.504, 2.787, 16.285], ["Nb", -1.168, 5.679, 16.376], ["Nb", -1.168, 8.496, 16.5], ["Nb", 1.168, 0.75, 17.433], ["Nb", 1.168, 3.68, 17.628], ["Nb", 1.168, 6.489, 17.802], ["Nb", 1.168, 9.239, 18.229], ["Nb", 3.504, 1.584, 18.776], ["Nb", 3.504, 4.471, 19.067], ["Nb", -1.168, 7.248, 19.275], ["Nb", -1.168, 10.055, 19.776], ["Nb", 1.168, 2.406, 20.216], ["Nb", 1.168, 5.243, 20.485], ["Nb", 1.168, 8.028, 20.774], ["Nb", 3.504, 0.296, 21.223], ["Nb", 3.504, 3.172, 21.639], ["Nb", -1.168, 6.004, 21.923], ["Nb", -1.168, 8.799, 22.272], ["Nb", 1.168, 1.07, 22.707], ["Nb", 1.168, 3.927, 23.071], ["Nb", 1.168, 6.759, 23.386], ["Nb", 1.168, 9.579, 23.737], ["Nb", 3.504, 1.848, 24.16], ["Nb", 3.504, 4.701, 24.519], ["Nb", -1.168, 7.53, 24.853], ["Nb", -1.168, 10.351, 25.222], ["Nb", 1.168, 2.613, 25.603], ["Nb", 1.168, 5.449, 25.97], ["Nb", 1.168, 8.275, 26.324]], "upper_crystal": {"fills_the_heights_above_A": 26.513, "vectors_A": [[4.6718, 0.0, 0.0], [2.3359, 10.5761, 0.0], [0.0, 2.8375, 0.3648]], "atoms_A": [["Nb", 1.168, 5.184, 20.494]]}}, "notes_on_the_results": {"doubts": ["In the transmission's longer slab r²SCAN leaves a force of 0.12 eV/Å on a relaxed atom."]}, "run_times": ["r²SCAN relaxation between two leads, in our DFT code (107 atoms): 164 s on 32 vCPUs (AMD EPYC).", "r²SCAN transmission in our DFT code (151 atoms): 1,619 s on 32 vCPUs (AMD EPYC 9755).", "PBEsol transmission in our DFT code (151 atoms): 1,265 s on 32 vCPUs (Intel Xeon).", "LAK transmission in our DFT code (151 atoms): 893 s on 32 vCPUs (AMD EPYC)."]}